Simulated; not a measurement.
{"formula": "Ti2Ir3In", "space_group": "P4/mmm", "property": "relaxed structure and formation energy", "method": {"name": "r²SCAN", "program": "our DFT code", "known_error": "On alloys and other crystals with few anions or none in our tests, it missed measured formation enthalpies by 0.05 eV per atom and volumes by 1.5% on average. Its competing phases and elements may have used any of our builds. Put on one zero, their energies agreed within 0.13 meV per atom in nine of ten, but about one magnetic run in fifty ended in another state."}, "notes": ["A learned potential took the relaxation's first steps, and DFT finished it. No distortion of lower symmetry was looked for, except any that an order of spins or orbitals brings, so the crystal may be unstable against one.", "The values with spin–orbit coupling rest on a further run, with no atom moved. All the others leave it out. In our tests on six compounds, our DFT code and VASP differed by 0.01 eV per atom on average in the coupling's effect on the formation energy.", "The hull is built from a list of measured and predicted phases of these elements, in the same method. Most of those were relaxed by a learned potential and then loosely by DFT, which in a few left the potential's cell as it was.", "In our tests the cohesive energies of 22 transition metals missed by 0.4 eV per atom on average, and a compound carries its elements' errors in proportion.", "The states at the Fermi level are averaged over about 0.1 eV.", "A label such as Ir1 counts that element's sites, in the structure's order.", "The formation energy is relative to ω-Ti (lower in r²SCAN than its usual form), fcc Ir and tetragonal In.", "Our list of phases has no other structure of this formula, so none was compared."], "structure": {"cell": {"a": 2.967, "c": 10.614}, "sites": [["Ti", "2g", 0, 0, 0.1631], ["Ir", "1c", 0.5, 0.5, 0], ["Ir", "2h", 0.5, 0.5, 0.3118], ["In", "1b", 0, 0, 0.5]], "relaxed_in": "r²SCAN", "before_relaxation": {"source": "a calculated one from the Alexandria database", "space_group": "P4/mmm", "cell": {"a": 2.975, "c": 10.733}, "sites": [["Ti", "2g", 0, 0, 0.1624], ["Ir", "1c", 0.5, 0.5, 0], ["Ir", "2h", 0.5, 0.5, 0.3125], ["In", "1b", 0, 0, 0.5]]}}, "values": {"formation_energy_eV_per_atom": -0.75, "energy_above_hull_meV_per_atom": 46, "cohesive_energy_eV_per_atom": 6.27, "band_gap_eV": 0.0, "states_at_fermi_level_per_eV_per_atom": 0.51, "unenhanced_sommerfeld_coefficient_mJ_per_K2_per_mol_of_atoms": 1.2, "density_g_per_cm3": 13.99, "volume_Å3_per_atom": 15.58, "magnetic_order": "none", "formation_energy_with_spin_orbit_eV_per_atom": -0.733, "band_gap_with_spin_orbit_eV": 0.0, "states_at_fermi_level_with_spin_orbit_per_eV_per_atom": 0.49, "dimensions_of_bonding": 3, "is_polar": false, "nearest_neighbours_Å": {"Ti–Ir": 2.63, "Ir–In": 2.9}, "neighbours": {"Ti": "8 Ir (4 at 2.63 and 4 at 2.72 Å) and 5 Ti (4 at 2.97 and 1 at 3.46 Å)", "Ir1": "8 Ti at 2.72 Å and 4 Ir at 2.97 Å", "Ir2": "4 Ti at 2.63 Å, 4 In at 2.90 Å and 4 Ir at 2.97 Å", "In": "8 Ir at 2.90 Å and 4 In at 2.97 Å [cuboctahedron]"}, "shortest_distances_of_other_pairs_Å": {"Ti–In": 3.58}, "lowest_mixture_of_other_formulas": [{"formula": "Ti2Ir3In2", "space_group": "R-3m", "share_of_atoms": 0.583, "formation_energy_eV_per_atom": -0.716, "structure_is_by_analogy": true}, {"formula": "Ti3Ir5", "space_group": "Cmmm", "share_of_atoms": 0.222, "formation_energy_eV_per_atom": -0.89, "structure_is_from": "Alexandria"}, {"formula": "Ti3Ir4", "space_group": "P-1", "share_of_atoms": 0.194, "formation_energy_eV_per_atom": -0.93, "structure_is_by_analogy": true}], "energy_above_that_mixture_meV_per_atom": 46}, "notes_on_the_results": {"notes": ["No lower state came from starting with parallel or opposed spins."]}, "run_times": {"relaxation_and_ground_state": ["The learned potential PET-MAD, first guess at the structure, which DFT may not use (6 atoms): 10 s on 4 vCPUs (AMD EPYC).", "Our DFT code, r²SCAN single point, 13 runs: from 7 s (6 atoms, 324 k-points, light settings) to 27 s (12 atoms, 200 k-points, spin-polarised, light settings) on 4 vCPUs (AMD EPYC), summing to 3.0 min.", "Our DFT code, r²SCAN relaxation (6 atoms, 392 k-points, 6 steps): 16 s on 4 vCPUs (AMD EPYC).", "Our DFT code, r²SCAN relaxation (6 atoms, 972 k-points, 4 steps): 10 s on 16 vCPUs (AMD EPYC).", "Our DFT code, r²SCAN single point with band energies (6 atoms, 484 k-points, bands at 241 k-points): 15 s on 4 vCPUs (AMD EPYC).", "Our DFT code, r²SCAN single point with density of states (6 atoms, 200 k-points, 1,600-point k-mesh for the density of states): 14 s on 4 vCPUs (AMD EPYC).", "Our DFT code, r²SCAN+SOC single point with density of states (6 atoms, 200 k-points, 1,600-point k-mesh for the density of states): 11 s on 16 vCPUs (AMD EPYC).", "Together these used 21 vCPU-minutes."]}}